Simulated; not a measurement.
{"formula": "Cs2CaH4", "space_group": "I4/mmm", "property": "refractive index and optical absorption", "method": {"name": "r²SCAN by independent particles, moved to HSE06's gap, without excitons, local fields, phonons or spin–orbit coupling", "program": "dft", "known_error": "In our tests on 54 crystals with direct gaps over 1.2 eV, it missed the refractive index measured below the gap by 3% on average, while Abbe numbers were about a quarter too high, and absorption near the edge was often only half the measured."}, "notes": ["Coordinates of k are in the reciprocal axes of the conventional cell.", "The remaining notes are on the crystal's structure and ground state.", "The gap in r²SCAN is typically 20 to 30% too narrow, by our tests."], "values": {"refractive_index_at_long_wavelengths": 1.72, "electronic_permittivity": 2.94, "refractive_index_at_589_nm": 1.76, "birefringence_at_long_wavelengths": 0.001, "birefringence_at_589_nm": 0.002, "abbe_number": 21, "onset_of_direct_absorption_at_1_per_μm_eV": 4.1, "onset_above_band_gap_eV": 0.02, "onset_of_direct_absorption_at_10_per_μm_eV": 4.79, "direct_absorption_at_589_nm_per_μm": 0, "efficiency_of_an_ideal_solar_cell_0.5_μm_thick_by_direct_absorption_percent": 0.0}, "structure": {"cell": {"a": 4.59, "c": 15.526}, "sites": [["Cs", "4e", 0, 0, 0.352], ["Ca", "2a", 0, 0, 0], ["H", "4c", 0, 0.5, 0], ["H", "4e", 0, 0, 0.1481]], "relaxed_in": "r²SCAN", "starting_structure": "a calculated one from the Materials Project"}, "ground_state": {"method": "r²SCAN", "program": "dft", "energy_above_hull_meV_per_atom": 0, "magnetic_order": "none"}, "notes_on_the_results": {"notes": ["Every transition is moved up by 0.62 eV, which makes the least direct gap 4.10 eV, as in HSE06. The band gap in HSE06 is 4.07 eV, and without phonons nothing is absorbed between the two.", "The transition across r²SCAN's least direct gap, at the zone-boundary point k = (0.5, 0, 0.5), is allowed: its Kane energy 2|p|²/m is 1.46 eV, as a mean over polarisations (1.9 across c and 0.52 along c).", "The polarisations' onsets lie close together: their spread, from where one reaches 1 per μm to where all do, is 0.01 eV.", "Up to 11 eV, the mean ε₂, smoothed, has 6 peaks, of which the lowest in energy and the most prominent are 2.9 at 5.4 eV, 3.2 at 6.1 eV, 4.1 at 7.4 eV and 4.4 at 7.9 eV.", "The onsets share the error of HSE06's gap. In our tests on crystals other than halides to which it gave 4 to 6 eV, HSE06 missed 14 measured band gaps by 0.4 eV on average, nearly always too narrow, and 28 edges of absorption by as much, either way."]}, "run_times": {"this_property": ["HSE06 single point with band energies (7 atoms, 32 k-points, bands at 2 k-points): 9 s on 16 vCPUs (AMD EPYC).", "r²SCAN single point with independent-particle optics, 2 runs (7 atoms, 100 k-points): 5 s (1 k-point for the optics, 20 empty bands) and 30 s (36 empty bands) on 4 vCPUs (AMD EPYC).", "Together these used 4.7 vCPU-minutes."]}}